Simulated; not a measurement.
{"material": "amorphous In₅₇Zn₄₃ oxide", "family": "amorphous oxide semiconductors", "design": {"base": "Zn", "second": "In", "second_percent": 57, "third": null, "third_percent": 0, "fourth": null, "fourth_percent": 0}, "nominal_atomic_percent": {"In": 24.95, "O": 56.24, "Zn": 18.82}, "method": "One cell of this glass, which learned potentials quenched from the melt and DFT then relaxed. One cell's values scatter about the glass's. Springs kept the hot anions from pairing. So fast a quench leaves more disorder than a real glass has, and the composition may really crystallise or unmix. VASP then calculated the cells in r²SCAN+rVV10 at one k-point, without spin. A cell counts as relaxed if no force is over 0.15 eV/Å. A learned potential proposes how the ions follow a strain or a field, and directions in which it slides are pinned. That can leave one cell's modulus a fifth too high. The moduli are Voigt's averages, an upper bound. Neighbours are counted within 1.32 times the cation's usual distance to its three nearest anions, and their means are over the cations. The mean bond length averages each kind of bond's median. The formation energy is from the elements' crystals and molecules, whose runs had their own cutoff and k-meshes, with no correction. The electrons' responses are plain r²SCAN's. ε∞ is from our DFT code, by perturbation theory on a 3×3×3 mesh, with the cells as VASP had relaxed them. The ions' part of κ is VASP's, with Born charges from a finite field at one k-point. The spectrum is VASP's, of independent electrons on a 3×3×3 mesh, with the empty bands raised by HSE06's shift. Tauc's line is fitted where α is 30,000 to 200,000 per cm, and no gap is given where it ends well below the cells' lowest transitions. The index is at 633 nm, from our DFT code's ε∞, with that spectrum's dispersion.", "check_against_measurements": {"summary": "Against measurements on dense films and bulk glasses of oxides and oxynitrides, this method's mean error, and its root-mean-square error in a change, were: density 1% low and 5% (45 cases); Young's modulus 18% low and 21% (29 cases); index 1% high and 3% (34 cases); dielectric constant κ 3% low and 37% (76 cases); Tauc gap 13% low and 23% (31 cases, and 1 with no value). Over amorphous materials of all sorts, they were 1% high and 2% for 50 bond lengths, and 1% high and 13% for 53 coordination numbers. No formation energy or thermal conductivity was compared. Those cases had ε∞ from VASP's finite field at one k-point, so the index and κ with our DFT code's ε∞ haven't been compared with measurements.", "properties": {"density": {"bar": "met", "least_change_taken_as_resolved": "12%"}, "Young's modulus": {"bar": "missed, with an error in a change of 21% (23% among films), against a bar of 11% and 64% for predicting no change", "least_change_taken_as_resolved": "26%"}, "refractive index": {"bar": "missed, with an error in a change of 4.1% among films, against a bar of 3.5% and 19% for predicting no change", "least_change_taken_as_resolved": "7%"}, "dielectric constant κ": {"bar": "missed, with an error in a change of 37% (45% among films), against a bar of 15% and 90% for predicting no change", "least_change_taken_as_resolved": "57%"}, "mean bond length": {"bar": "missed, with an error in a change of 2.7% among films, against a bar of 2% and 22% for predicting no change", "least_change_taken_as_resolved": "4%"}, "mean coordination number": {"bar": "missed, with an error in a change of 13% (15% among films), against a bar of 10% and 69% for predicting no change", "least_change_taken_as_resolved": "17%"}}}, "atoms_in_the_cell": {"In": 24, "O": 55, "Zn": 19}, "density_g_per_cm3": 6.379, "youngs_modulus_gpa": 96.285, "mean_coordination": 4.93, "mean_bond_length_angstrom": 2.098, "formation_energy_ev_per_atom": -1.674, "static_dielectric_constant": 14.572, "refractive_index": 2.223, "bulk_modulus_gpa": 105.077, "shear_modulus_gpa": 35.733, "electronic_dielectric_constant": 4.517, "hse06_gap_between_levels_at_gamma_ev": 2.098, "failures": [], "structure_from_the_learned_potential": {"cubic_cell_side_angstrom": 10.853, "positions_angstrom": {"In": [[5.196, 5.697, 2.302], [2.236, 5.468, 3.818], [8.094, 6.994, 8.469], [8.135, 5.106, 3.101], [7.519, 4.061, 6.414], [7.297, 1.541, 8.331], [1.348, 0.18, 4.436], [0.489, 7.612, 9.466], [4.855, 0.088, 10.695], [3.151, 8.351, 2.207], [6.839, 0.591, 5.118], [6.807, 4.766, 10.238], [10.264, 0.896, 9.567], [10.25, 6.009, 6.096], [3.137, 5.277, 10.53], [7.693, 8.291, 4.582], [2.207, 2.329, 9.303], [6.944, 2.169, 1.466], [9.42, 9.412, 6.76], [8.634, 7.426, 0.902], [9.23, 0.009, 2.81], [1.657, 10.332, 7.643], [0.897, 2.515, 1.645], [5.655, 7.741, 10.64]], "O": [[4.885, 1.388, 1.553], [4.869, 9.172, 9.298], [3.813, 4.186, 3.15], [8.165, 8.895, 2.483], [0.786, 4.355, 2.686], [2.161, 1.556, 3.024], [2.589, 3.261, 0.259], [9.71, 7.685, 5.023], [3.14, 9.864, 3.652], [5.519, 4.622, 5.891], [0.453, 2.226, 5.403], [8.867, 5.762, 10.103], [7.999, 2.048, 6.198], [6.416, 3.504, 8.369], [6.789, 0.859, 10.368], [6.101, 6.368, 9.048], [3.012, 10.722, 6.137], [8.591, 10.281, 4.958], [10.605, 7.981, 0.518], [3.278, 2.813, 7.382], [5.16, 9.306, 1.222], [0.363, 10.12, 6.062], [5.922, 0.336, 7.168], [4.65, 7.907, 6.474], [7.501, 8.372, 6.891], [9.583, 10.84, 0.576], [3.93, 6.864, 0.833], [9.983, 1.979, 2.706], [3.434, 5.352, 8.495], [0.209, 9.87, 2.976], [5.003, 4.373, 0.464], [4.954, 1.587, 4.747], [2.367, 9.637, 0.779], [3.293, 0.555, 9.376], [6.795, 6.47, 4.06], [9.121, 4.478, 4.845], [6.543, 3.805, 2.929], [6.79, 6.369, 1.138], [0.21, 2.599, 10.524], [1.45, 7.127, 2.779], [8.753, 10.714, 8.386], [7.244, 0.726, 2.892], [3.993, 6.815, 3.738], [1.3, 5.136, 5.708], [0.832, 1.492, 7.989], [2.244, 8.237, 8.401], [9.189, 2.574, 8.579], [7.675, 8.41, 10.14], [0.585, 9.947, 9.43], [5.926, 9.553, 4.456], [1.132, 5.821, 10.451], [10.132, 7.595, 7.789], [9.601, 6.309, 2.399], [8.743, 5.351, 7.336], [8.072, 3.494, 0.456]], "Zn": [[3.658, 7.083, 7.847], [4.095, 9.29, 5.216], [4.238, 1.246, 6.666], [0.431, 5.993, 1.393], [8.106, 10.218, 10.307], [2.854, 9.38, 9.849], [1.764, 3.293, 6.307], [0.444, 9.771, 0.876], [6.384, 9.801, 2.536], [9.996, 2.028, 6.825], [10.667, 7.992, 3.391], [3.969, 3.057, 1.558], [10.435, 3.297, 4.029], [9.609, 3.923, 10.026], [5.184, 3.432, 4.349], [5.257, 6.511, 5.273], [5.851, 9.22, 7.568], [4.716, 4.195, 7.706], [3.945, 0.749, 3.186]]}}, "structure_relaxed_by_dft": {"cubic_cell_side_angstrom": 10.829, "positions_angstrom": {"In": [[5.191, 5.68, 2.309], [2.228, 5.462, 3.809], [8.065, 6.988, 8.444], [8.128, 5.073, 3.09], [7.505, 4.048, 6.402], [7.283, 1.534, 8.313], [1.355, 0.178, 4.424], [0.483, 7.593, 9.447], [4.835, 0.098, 10.672], [3.142, 8.337, 2.205], [6.824, 0.591, 5.101], [6.79, 4.755, 10.216], [10.244, 0.901, 9.542], [10.228, 5.994, 6.089], [3.128, 5.261, 10.514], [7.678, 8.267, 4.565], [2.209, 2.337, 9.272], [6.94, 2.167, 1.463], [9.402, 9.394, 6.741], [8.615, 7.409, 0.899], [9.212, 0.014, 2.808], [1.661, 10.304, 7.632], [0.889, 2.512, 1.634], [5.63, 7.725, 10.617]], "O": [[4.886, 1.382, 1.55], [4.853, 9.158, 9.279], [3.795, 4.182, 3.145], [8.15, 8.875, 2.472], [0.79, 4.346, 2.676], [2.161, 1.537, 2.981], [2.574, 3.255, 0.259], [9.686, 7.661, 5.011], [3.131, 9.839, 3.646], [5.507, 4.608, 5.891], [0.475, 2.197, 5.376], [8.85, 5.769, 10.079], [7.985, 2.04, 6.179], [6.401, 3.489, 8.366], [6.775, 0.867, 10.349], [6.065, 6.353, 9.015], [3.009, 10.692, 6.125], [8.582, 10.268, 4.946], [10.581, 7.974, 0.519], [3.274, 2.803, 7.369], [5.136, 9.289, 1.215], [0.369, 10.093, 6.049], [5.918, 0.335, 7.15], [4.651, 7.888, 6.467], [7.485, 8.352, 6.866], [9.559, 0.008, 0.579], [3.91, 6.849, 0.834], [9.948, 1.986, 2.693], [3.396, 5.324, 8.477], [0.213, 9.854, 2.974], [4.993, 4.356, 0.46], [4.941, 1.579, 4.744], [2.37, 9.633, 0.781], [3.279, 0.559, 9.351], [6.787, 6.44, 4.044], [9.105, 4.464, 4.847], [6.523, 3.791, 2.925], [6.764, 6.366, 1.123], [0.205, 2.604, 10.496], [1.449, 7.111, 2.765], [8.732, 10.693, 8.365], [7.225, 0.726, 2.89], [3.986, 6.81, 3.735], [1.297, 5.119, 5.696], [0.832, 1.491, 7.962], [2.237, 8.212, 8.378], [9.165, 2.58, 8.557], [7.648, 8.388, 10.11], [0.574, 9.922, 9.412], [5.918, 9.526, 4.445], [1.123, 5.798, 10.412], [10.107, 7.581, 7.77], [9.579, 6.287, 2.392], [8.713, 5.345, 7.327], [8.07, 3.516, 0.485]], "Zn": [[3.666, 7.06, 7.841], [4.088, 9.256, 5.205], [4.232, 1.237, 6.666], [0.428, 5.977, 1.381], [8.086, 10.192, 10.291], [2.85, 9.344, 9.832], [1.765, 3.283, 6.291], [0.444, 9.766, 0.88], [6.364, 9.782, 2.522], [9.976, 2.011, 6.796], [10.638, 7.972, 3.371], [3.948, 3.037, 1.564], [10.421, 3.292, 4.028], [9.591, 3.931, 10.004], [5.162, 3.423, 4.348], [5.254, 6.491, 5.27], [5.836, 9.203, 7.55], [4.706, 4.185, 7.705], [3.954, 0.741, 3.184]]}}, "run_times": ["melt and quench on the learned potential PET-MAD-S 1.6, 2 runs (98 atoms): 2,849 to 3,871 s each on 16 vCPUs (AMD EPYC).", "r²SCAN response to a field in our DFT code, 4 runs (96 to 103 atoms): 30 to 36 s each on one H100."]}